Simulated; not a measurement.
{"material": "amorphous SiO₂/largely crystalline HfO₂ with an oxide layer of 75% Sr and 25% Li", "family": "dipole layers between amorphous silica and largely crystalline hafnia", "design": {"dopant": "Sr", "codopant": "Li", "share": 25}, "added_cations_1e14_per_cm2": {"Li": 1.81, "Sr": 5.44}, "method": "Learned potentials made this structure. NEP89 quenched the two films, and PET-MAD relaxed them, and then, with every mass set to 25 u, melted the middle of the stack at 5000 K, held it at 3200 K for 4.5 ps, cooled it to 1400 K in 9 ps and then to 100 K, and relaxed it. r²SCAN at 500 eV (PAW, Γ point, dipole correction) then relaxed it for up to 12 steps, towards 0.12 eV/Å. Atoms tagged 0 stayed where the potentials put them, and those tagged 2 moved as one body. The undoped stacks' and crystalline oxides' values were calculated beforehand in the DFT code, with the same PAW files. A threshold shift is the vacuum step of a blank, which is the same stack with a layer of HfO₂, less this stack's.", "check_against_measurements": "This method missed its check: for six elements, differences between mean shifts were 0.32 V off, where 0.25 was allowed and predicting no change gives 0.44. That supports a large change's direction, and not its size. The other quantities are unchecked. No measured shift was compared for Li. Measured with Sr alone, in other stacks: the most negative of five caps of unknown dose (Kirsch et al., Applied Physics Letters, 2008), whose shifts were 0.25 to 0.6 V in size (Sivasubramani et al., VLSI Symposium 2007).", "limits": "There is no silicon channel, gate metal or fixed charge, and the layer was put at the interface by hand. The potentials have no explicit long-range electrostatics. PET-MAD's energies favour large dipoles more than r²SCAN's do, so it probably exaggerates differences between layers. The slab's free faces can set its gap. The melt's height is fixed by an assumed volume for each oxide, which the added thickness mostly repeats.", "note": "This is one small glass. Its step scatters from glass to glass by 0.6 to 1.2 V, depending on the layer, so only the mean of many is a prediction. A state's shares are as the DFT code divides it among the atoms, and another division would give other shares.", "zero_of_the_shifts": "The blank only adds HfO₂ to HfO₂, which should shift nothing, yet its vacuum step lies 0.26 ± 0.05 V from that of the stack with no layer, for an unknown cause. So the zero of these shifts is unsure by about that much, and those from the blank were mostly more negative than the measured ones.", "threshold_shift_of_all_cells_V": {"mean": -1.219, "standard_error": 0.075, "cells": 128, "mean_from_the_stack_with_no_layer": -0.954}, "r2SCAN": {"vacuum_step_hafnia_less_silica_eV": -0.771, "slab_gap_eV": 4.137, "highest_filled_state_shares": {"O": 0.94, "Si": 0.04, "Hf": 0.0, "Sr": 0.01, "Li": 0.01}, "lowest_empty_state_shares": {"O": 0.6, "Si": 0.04, "Hf": 0.19, "Sr": 0.17, "Li": 0.01}, "threshold_shift_V": -0.868, "largest_force_left_eV_per_angstrom": 0.068, "dopants": {"Li": {"effective_coordination_number": 3.33, "oxygen_bond_angstrom": 1.967, "share_of_its_oxygens_on_Si": 0.71, "share_of_its_oxygens_on_Hf": 0.43}, "Sr": {"effective_coordination_number": 5.27, "oxygen_bond_angstrom": 2.523, "share_of_its_oxygens_on_Si": 0.59, "share_of_its_oxygens_on_Hf": 0.55}}, "Si_O_Si_bridges": 42, "oxygens_on_one_Si": 13, "O_O_bonds": 0}, "HSE06_on_that_structure": {"vacuum_step_hafnia_less_silica_eV": -0.861, "slab_gap_eV": 5.191}, "structure_from_the_learned_potentials": {"cell_angstrom": [10.5, 10.5, 29.0], "elements": "O O Si O Si O Si O O O O Si O Si O O Si O O O O O O Si O O O O Si O O O Si Si Si O O Si O O Si O Si O O Si Si O O Si O Si Si O Si Si O O O O O O O O O O O Si O O Si Si O O Hf Hf O O O Hf Hf O O O O Hf Hf O Hf O Hf Hf O O O O O O O Hf Hf O O O O O O O O O Hf Hf O O O Hf Hf O O Hf O Hf O O O O Hf O Hf Hf O Hf Hf O O O O O Hf O Hf O O O Sr Sr O Sr O O O Li O Sr O Sr O Sr Li", "tags": "000011001110110101010000001100001000010110110011101011110100011001001010111221221112122122212111212211112111122112121222212221112221122212121221111111111111111", "positions_angstrom": [[2.664, 7.051, 7.688], [5.564, 3.476, 8.16], [6.219, 0.589, 7.19], [2.446, 10.055, 9.1], [5.289, 4.433, 14.079], [6.835, 4.673, 11.41], [6.163, 3.412, 6.659], [1.375, 8.033, 5.656], [6.024, 8.13, 12.3], [6.642, 6.797, 10.31], [10.164, 5.264, 12.271], [8.824, 4.387, 7.477], [5.52, 3.139, 13.04], [5.834, 3.405, 11.457], [7.292, 1.156, 8.302], [9.17, 6.811, 10.259], [5.41, 6.345, 6.166], [3.772, 9.26, 11.296], [6.736, 7.254, 5.857], [0.381, 10.094, 10.449], [0.376, 8.959, 7.907], [8.032, 5.595, 8.157], [9.531, 3.603, 8.718], [0.558, 3.048, 8.74], [3.46, 4.846, 8.738], [6.916, 9.828, 6.455], [4.02, 7.016, 10.069], [8.591, 0.791, 10.719], [0.179, 8.973, 6.309], [4.008, 6.889, 5.472], [3.392, 2.081, 8.76], [5.607, 4.732, 5.842], [5.374, 9.489, 11.646], [7.649, 8.38, 6.647], [3.836, 6.4, 8.616], [9.908, 4.815, 6.337], [5.872, 1.86, 6.193], [10.453, 8.464, 13.949], [5.21, 6.528, 7.764], [1.642, 7.882, 10.123], [2.07, 10.298, 14.9], [7.77, 8.082, 8.258], [2.979, 7.785, 11.072], [7.975, 6.59, 12.709], [9.162, 8.438, 6.01], [3.307, 0.58, 8.138], [7.86, 6.807, 9.257], [2.191, 1.42, 14.624], [5.493, 5.796, 13.166], [0.934, 4.253, 6.231], [3.761, 4.322, 14.632], [4.21, 3.451, 9.024], [7.203, 0.861, 9.98], [6.618, 2.246, 10.672], [1.07, 9.194, 9.358], [6.492, 6.426, 11.954], [0.987, 2.714, 5.61], [4.425, 3.489, 10.651], [1.383, 4.032, 7.761], [1.86, 5.415, 5.598], [4.829, 0.07, 7.886], [0.915, 2.872, 10.284], [6.198, 10.101, 10.35], [2.594, 0.757, 6.683], [7.766, 3.491, 6.678], [3.606, 9.782, 14.849], [0.278, 0.039, 5.802], [2.464, 6.873, 6.068], [2.709, 7.082, 12.431], [0.528, 1.597, 7.991], [9.422, 6.62, 11.879], [1.073, 1.298, 6.461], [3.748, 3.333, 17.768], [7.517, 4.004, 18.251], [8.782, 5.241, 19.316], [2.424, 8.727, 23.108], [0.954, 8.73, 21.714], [1.408, 9.839, 16.281], [8.925, 8.738, 21.507], [2.426, 1.725, 23.107], [9.002, 8.513, 19.394], [10.048, 10.338, 19.765], [1.296, 2.121, 17.404], [1.279, 10.478, 23.528], [6.727, 10.197, 15.362], [2.425, 5.223, 23.105], [10.342, 3.476, 21.992], [10.126, 3.617, 19.681], [7.679, 5.229, 23.092], [3.723, 6.976, 23.477], [5.088, 6.978, 22.002], [4.302, 1.705, 19.267], [3.722, 10.476, 23.482], [1.508, 4.41, 16.07], [5.262, 5.56, 17.754], [5.003, 10.447, 19.943], [8.925, 1.728, 21.51], [9.812, 8.561, 17.552], [0.957, 5.226, 21.709], [5.086, 10.477, 22.004], [3.97, 5.238, 19.324], [7.382, 9.303, 18.353], [5.923, 1.804, 18.128], [2.1, 5.337, 18.758], [3.671, 8.731, 21.522], [7.2, 7.592, 16.25], [4.641, 7.086, 19.839], [4.909, 3.564, 19.955], [1.698, 8.78, 18.823], [6.2, 8.729, 21.708], [5.089, 3.476, 22.001], [0.825, 3.996, 18.019], [10.073, 6.868, 19.879], [6.203, 1.726, 21.715], [0.381, 7.14, 14.769], [10.344, 6.978, 21.99], [3.55, 9.052, 19.353], [8.976, 6.981, 23.46], [6.532, 10.475, 23.526], [7.678, 8.729, 23.093], [8.928, 5.23, 21.507], [6.128, 7.53, 17.908], [1.278, 3.478, 23.528], [8.974, 10.48, 23.47], [3.675, 1.724, 21.521], [6.4, 4.369, 15.296], [0.792, 0.069, 18.058], [9.095, 9.043, 14.625], [7.68, 1.726, 23.097], [10.34, 10.48, 21.994], [3.723, 3.473, 23.477], [5.136, 0.498, 14.679], [5.831, 3.603, 17.184], [6.203, 5.229, 21.707], [6.533, 3.481, 23.523], [1.281, 6.975, 23.523], [4.469, 8.579, 17.687], [8.973, 3.479, 23.463], [8.346, 9.605, 16.498], [3.674, 5.224, 21.521], [2.804, 2.884, 15.949], [0.956, 1.729, 21.712], [6.534, 6.979, 23.521], [7.562, 6.875, 19.246], [1.265, 7.21, 17.108], [9.084, 3.242, 11.15], [1.107, 9.642, 13.727], [1.76, 5.444, 13.617], [10.055, 8.046, 12.393], [4.794, 2.162, 15.709], [5.384, 0.193, 12.735], [9.371, 9.737, 11.261], [9.363, 0.648, 17.208], [2.062, 0.931, 11.331], [9.859, 5.308, 17.561], [8.144, 1.607, 19.152], [2.756, 0.526, 18.808], [8.572, 5.874, 15.422], [7.125, 8.573, 14.108]]}, "structure_after_r2SCAN": {"cell_angstrom": [10.5, 10.5, 29.0], "elements": "O O Si O Si O Si O O O O Si O Si O O Si O O O O O O Si O O O O Si O O O Si Si Si O O Si O O Si O Si O O Si Si O O Si O Si Si O Si Si O O O O O O O O O O O Si O O Si Si O O Hf Hf O O O Hf Hf O O O O Hf Hf O Hf O Hf Hf O O O O O O O Hf Hf O O O O O O O O O Hf Hf O O O Hf Hf O O Hf O Hf O O O O Hf O Hf Hf O Hf Hf O O O O O Hf O Hf O O O Sr Sr O Sr O O O Li O Sr O Sr O Sr Li", "tags": "000011001110110101010000001100001000010110110011101011110100011001001010111221221112122122212111212211112111122112121222212221112221122212121221111111111111111", "positions_angstrom": [[2.664, 7.051, 7.688], [5.564, 3.476, 8.16], [6.219, 0.589, 7.19], [2.446, 10.055, 9.1], [5.221, 4.545, 13.915], [6.884, 4.707, 11.372], [6.163, 3.412, 6.659], [1.375, 8.033, 5.656], [5.987, 8.234, 12.226], [6.596, 6.834, 10.248], [10.06, 5.322, 12.303], [8.824, 4.387, 7.477], [5.522, 3.18, 12.983], [5.869, 3.45, 11.398], [7.292, 1.156, 8.302], [9.142, 6.777, 10.219], [5.41, 6.345, 6.166], [3.768, 9.311, 11.163], [6.736, 7.254, 5.857], [0.368, 10.135, 10.42], [0.376, 8.959, 7.907], [8.032, 5.595, 8.157], [9.531, 3.603, 8.718], [0.558, 3.048, 8.74], [3.46, 4.846, 8.738], [6.916, 9.828, 6.455], [3.996, 7.001, 10.076], [8.602, 0.849, 10.718], [0.179, 8.973, 6.309], [4.008, 6.889, 5.472], [3.392, 2.081, 8.76], [5.607, 4.732, 5.842], [5.35, 9.571, 11.528], [7.649, 8.38, 6.647], [3.836, 6.4, 8.616], [9.908, 4.815, 6.337], [5.872, 1.86, 6.193], [10.429, 8.661, 13.746], [5.21, 6.528, 7.764], [1.623, 7.899, 10.104], [2.055, 10.498, 14.636], [7.77, 8.082, 8.258], [2.972, 7.841, 11.037], [7.914, 6.709, 12.654], [9.162, 8.438, 6.01], [3.307, 0.58, 8.138], [7.839, 6.802, 9.232], [2.127, 1.618, 14.306], [5.382, 5.869, 12.963], [0.934, 4.253, 6.231], [3.69, 4.466, 14.429], [4.21, 3.451, 9.024], [7.226, 0.89, 9.957], [6.628, 2.28, 10.615], [1.061, 9.22, 9.352], [6.446, 6.53, 11.876], [0.987, 2.714, 5.61], [4.438, 3.521, 10.638], [1.383, 4.032, 7.761], [1.86, 5.415, 5.598], [4.829, 0.07, 7.886], [0.924, 2.897, 10.282], [6.249, 10.102, 10.258], [2.594, 0.757, 6.683], [7.766, 3.491, 6.678], [3.6, 10.027, 14.6], [0.278, 0.039, 5.802], [2.464, 6.873, 6.068], [2.715, 7.249, 12.445], [0.528, 1.597, 7.991], [9.361, 6.676, 11.836], [1.073, 1.298, 6.461], [3.616, 3.607, 17.529], [7.459, 4.327, 17.958], [8.72, 5.563, 19.022], [2.331, 9.056, 22.788], [0.86, 9.058, 21.394], [1.362, 10.092, 16.01], [8.831, 9.067, 21.187], [2.333, 2.054, 22.787], [8.879, 8.832, 19.081], [9.953, 10.662, 19.449], [1.188, 2.374, 17.132], [1.185, 10.807, 23.208], [6.68, 10.479, 15.065], [2.332, 5.552, 22.785], [10.248, 3.805, 21.672], [10.048, 3.924, 19.394], [7.585, 5.557, 22.772], [3.63, 7.304, 23.157], [4.995, 7.306, 21.682], [4.208, 2.013, 18.996], [3.628, 10.805, 23.162], [1.43, 4.61, 15.806], [5.159, 5.865, 17.45], [4.934, 10.752, 19.632], [8.832, 2.056, 21.19], [9.757, 8.907, 17.277], [0.863, 5.554, 21.389], [4.992, 10.806, 21.684], [3.882, 5.57, 19.032], [7.292, 9.59, 17.984], [5.862, 2.114, 17.904], [2.017, 5.65, 18.468], [3.577, 9.06, 21.201], [7.146, 7.831, 15.879], [4.566, 7.412, 19.525], [4.854, 3.905, 19.629], [1.641, 9.092, 18.564], [6.107, 9.057, 21.388], [4.996, 3.805, 21.681], [0.772, 4.273, 17.742], [9.981, 7.204, 19.555], [6.109, 2.054, 21.395], [0.297, 7.359, 14.616], [10.25, 7.306, 21.67], [3.51, 9.356, 19.029], [8.882, 7.309, 23.14], [6.439, 10.804, 23.206], [7.584, 9.057, 22.773], [8.835, 5.558, 21.186], [6.063, 7.82, 17.53], [1.185, 3.806, 23.208], [8.88, 10.809, 23.15], [3.581, 2.053, 21.201], [6.348, 4.556, 15.103], [0.729, 0.346, 17.774], [9.098, 9.368, 14.334], [7.586, 2.055, 22.777], [10.247, 10.809, 21.674], [3.629, 3.801, 23.157], [5.094, 0.789, 14.414], [5.735, 3.901, 16.984], [6.109, 5.557, 21.387], [6.44, 3.809, 23.202], [1.187, 7.303, 23.203], [4.389, 8.848, 17.348], [8.88, 3.808, 23.143], [8.322, 9.933, 16.178], [3.581, 5.552, 21.201], [2.713, 3.053, 15.721], [0.863, 2.057, 21.392], [6.441, 7.308, 23.201], [7.481, 7.171, 18.888], [1.175, 7.493, 16.905], [9.099, 3.26, 11.168], [1.121, 9.794, 13.462], [1.678, 5.592, 13.507], [10.025, 8.116, 12.236], [4.683, 2.367, 15.548], [5.281, 0.379, 12.481], [9.35, 9.785, 11.216], [9.296, 0.98, 16.869], [2.065, 0.945, 11.351], [9.82, 5.595, 17.286], [8.101, 1.935, 18.835], [2.704, 0.82, 18.463], [8.529, 6.005, 15.198], [6.996, 8.667, 14.019]]}, "run_times": ["melt and quench of 2 cells with the learned potential PET-MAD, 64 runs (159 atoms): 2,457 to 6,247 s each on 4 vCPUs (AMD EPYC, Intel Xeon).", "r²SCAN relaxation, 128 runs (159 atoms): 148 to 805 s each on 16 vCPUs (AMD EPYC, Intel Xeon).", "HSE06 single point, 4 runs (159 atoms): 485 to 818 s each on 16 vCPUs (AMD EPYC, Intel Xeon)."]}